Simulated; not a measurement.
{"formula": "Ra2ScPaO6", "space_group": "Fm-3m", "property": "refractive index and optical absorption", "method": {"name": "r²SCAN by independent particles, moved to HSE06's gap, without excitons, local fields, phonons or spin–orbit coupling", "program": "dft", "known_error": "In our tests on 54 crystals with direct gaps over 1.2 eV, it missed the refractive index measured below the gap by 3% on average, while Abbe numbers were about a quarter too high, and absorption near the edge was often only half the measured."}, "notes": ["If p, d or f levels of Pa form a band edge, spin–orbit coupling mixes them, which can brighten a weak or forbidden transition, though not one that parity forbids. r²SCAN misplaces the f levels of Pa, so the transitions from or to them are unreliable.", "The onsets share the error of HSE06's gap. In our three tests on gaps that end in an empty f level, HSE06 without spin–orbit coupling lay 0 to 1.1 eV above the measured optical gap.", "The remaining notes are on the crystal's structure and ground state.", "Nearly all the compounds of Ra from which the hull is built are copies of like elements' compounds, so a missing competing phase is likelier than usual.", "Few compounds of Pa have been made, so a missing competing phase is likelier than usual.", "Where empty 5f levels set the gap, that in r²SCAN can be far narrower than a hybrid functional's, and we haven't tested it against measurement.", "With spin–orbit coupling a gap in r²SCAN is usually too narrow, so it needn't be nearer the real one than the gap without."], "caution": "Some of these results are doubtful; see the notes after them.", "values": {"refractive_index_at_long_wavelengths": 1.99, "electronic_permittivity": 3.96, "refractive_index_at_589_nm": 2.02, "abbe_number": 45, "onset_of_direct_absorption_at_1_per_μm_eV": 5.94, "onset_above_band_gap_eV": 0.6, "onset_of_direct_absorption_at_10_per_μm_eV": 6.01, "direct_absorption_at_589_nm_per_μm": 0, "efficiency_of_an_ideal_solar_cell_0.5_μm_thick_by_direct_absorption_percent": 0.0}, "structure": {"cell": {"a": 8.638}, "sites": [["Ra", "8c", 0.25, 0.25, 0.25], ["Sc", "4a", 0, 0, 0], ["Pa", "4b", 0.5, 0.5, 0.5], ["O", "24e", 0.2473, 0, 0]], "relaxed_in": "r²SCAN", "starting_structure": "a guess, made by putting other elements into another crystal's structure, with its cell estimated from like compounds, by learned potentials and a fit to DFT's volumes"}, "ground_state": {"method": "r²SCAN", "program": "dft", "energy_above_hull_meV_per_atom": 0, "magnetic_order": "none"}, "notes_on_the_results": {"notes": ["Every transition is moved up by 1.61 eV, which makes the least direct gap 5.40 eV, as in HSE06. The band gap in HSE06 is 5.34 eV, and without phonons nothing is absorbed between the two.", "The transition across r²SCAN's least direct gap, at W, is weak: its Kane energy 2|p|²/m is 0.01 eV, as a mean over polarisations. That is summed over the 2 transitions within about 0.03 eV of the lowest. The first transition at that point whose mean Kane energy is 1 eV or more lies 2.58 eV higher.", "Direct absorption that is under 1 per μm, but can still matter in a thick piece, begins at the least direct gap of 5.40 eV.", "Up to 12 eV, the mean ε₂, smoothed by 0.1 eV, has peaks of 3.9 at 7.4 eV, 4.8 at 8.3 eV, 7.4 at 9.5 eV and 6.3 at 10.3 eV.", "Spin–orbit coupling, which is left out, narrows the least direct gap by 0.29 eV, and may move the onsets by as much."]}, "run_times": {"this_property": ["HSE06 single point with band energies (10 atoms, 3×3×3 k-mesh, bands at 4 k-points): 2.1 min on 16 vCPUs (Intel Xeon).", "r²SCAN single point with independent-particle optics, 2 runs (10 atoms, 5×5×5 k-mesh): 10 s (1 k-point for the optics, 46 empty bands) and 72 s (61 empty bands, k·p interpolation between the k-points) on 4 vCPUs (Intel Xeon).", "Together these used 39 vCPU-minutes."]}}